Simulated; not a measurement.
{"formula": "AlSn4S6", "space_group": "Cc", "property": "electric field gradients and quadrupole couplings", "method": {"name": "r²SCAN+rVV10", "program": "dft", "known_error": "In our tests on 74 crystals, none a known magnet or with a U, 83 quadrupole couplings lay typically 10% from the measured ones, but small ones can be far off, and in four salts with nearly degenerate d orbitals Fe's Mössbauer splittings were mostly 1.6 to 3 times too large."}, "notes": ["The gradients are for atoms at rest. Vzz is the tensor's principal value of largest size. A coupling is the size of eQVzz/h, for the isotope's tabulated quadrupole moment Q (Stone, IAEA, INDC(NDS)-0833, 2021). A site's number counts its element's sites in the structure's order.", "Spin–orbit coupling is left out, which can move the gradients at and beside Sn. In our tests it moved some heavy elements' by next to nothing, and Bi's in Bi₂Se₃ by over half.", "The gradients are those of the magnetic state, whose order, uneven filling of the orbitals or slight distortion can give a site a gradient or an asymmetry that the structure's symmetry forbids. Where it makes a site's atoms differ, the largest is given. An NQR line leaves out the hyperfine field of that order, which would split it."], "caution": "Some of these results are doubtful; see the notes after them.", "values": {"sites": {"Al": {"Vzz_1e21_V_per_m2": 1.08, "asymmetry": 0.45, "Vzz_axis": "at 43° to its shortest bond (to S)", "isotope": "27Al", "quadrupole_coupling_size_MHz": 3.81, "highest_NQR_line_MHz": 1.1}, "Sn1": {"Vzz_1e21_V_per_m2": 8.9, "asymmetry": 0.5}, "Sn2": {"Vzz_1e21_V_per_m2": -12.8, "asymmetry": 0.68}, "Sn3": {"Vzz_1e21_V_per_m2": -10.6, "asymmetry": 0.8}, "Sn4": {"Vzz_1e21_V_per_m2": -10.5, "asymmetry": 0.58}, "S1": {"Vzz_1e21_V_per_m2": 7.95, "asymmetry": 0.93, "isotope": "33S", "quadrupole_coupling_size_MHz": 13.3, "highest_NQR_line_MHz": 7.57}, "S2": {"Vzz_1e21_V_per_m2": -4.15, "asymmetry": 0.79, "isotope": "33S", "quadrupole_coupling_size_MHz": 6.96, "highest_NQR_line_MHz": 3.82}, "S3": {"Vzz_1e21_V_per_m2": 5.17, "asymmetry": 0.74, "isotope": "33S", "quadrupole_coupling_size_MHz": 8.67, "highest_NQR_line_MHz": 4.72}, "S4": {"Vzz_1e21_V_per_m2": -11.1, "asymmetry": 0.35, "isotope": "33S", "quadrupole_coupling_size_MHz": 18.6, "highest_NQR_line_MHz": 9.47}, "S5": {"Vzz_1e21_V_per_m2": -6.44, "asymmetry": 0.64, "isotope": "33S", "quadrupole_coupling_size_MHz": 10.8, "highest_NQR_line_MHz": 5.76}, "S6": {"Vzz_1e21_V_per_m2": 10.0, "asymmetry": 0.89, "isotope": "33S", "quadrupole_coupling_size_MHz": 16.9, "highest_NQR_line_MHz": 9.49}}}, "structure": {"cell": {"a": 14.893, "b": 6.868, "c": 12.784, "beta": 118.06}, "sites": [["Al", "4a", 0, 0.2193, 0], ["Sn", "4a", 0.0787, 0.31, 0.5854], ["Sn", "4a", 0.2552, 0.3753, 0.9767], ["Sn", "4a", 0.2822, 0.1278, 0.2496], ["Sn", "4a", 0.4506, 0.3611, 0.7417], ["S", "4a", -0.0036, 0.4821, 0.8932], ["S", "4a", 0.0836, 0.0153, 0.4567], ["S", "4a", 0.0902, 0.2815, 0.1953], ["S", "4a", 0.2451, 0.2241, 0.7879], ["S", "4a", 0.3332, 0.29, 0.4527], ["S", "4a", 0.4426, 0.2854, 0.135]], "relaxed_in": "r²SCAN+rVV10", "starting_structure": "a calculated one from the Alexandria database"}, "ground_state": {"method": "r²SCAN+rVV10", "program": "dft", "energy_above_hull_meV_per_atom": 138, "magnetic_order": "ferromagnetic", "kind_of_order_is_decided_in_this_method": false}, "notes_on_the_results": {"notes": ["By Löwdin's projections, Al's p orbital along the axis of Vzz holds 0.52 electrons, and the two across it 0.56 each on average. These counts move charge from anions to cations, so they compare only between sites with like neighbours, and to about 0.03 electron. In our tests an imbalance of under 0.2 electron followed the gradient poorly.", "At Sn1, Sn2, Sn3, Sn4, S1, S2, S3, S4, S5 and S6, a coarser mesh of k-points may change the gradient by up to a quarter, or by 0.04 × 10²¹ V/m² where it is small.", "Where the asymmetry is near 1, Vzz's sign and axis say little.", "The remaining notes are on the crystal's structure and ground state.", "The crystal's relaxation moved far from the starting structure.", "The magnetic order is undecided, since a rougher run with opposed spins, which are slight within the atomic spheres, ended near or below parallel spins and wasn't followed up. DFT often gives a metal weak moments that the real one lacks, so this one's may not be real.", "The ground state's bands, in r²SCAN+rVV10, touch or overlap only slightly, and that functional can close a real gap."]}, "run_times": {"this_property": ["r²SCAN+rVV10 single point with electric field gradients, 2 runs (22 atoms, spin-polarised): 2.7 min (192 k-points) and 3.5 min (375 k-points) on 16 vCPUs (AMD EPYC).", "r²SCAN+rVV10 single point (22 atoms, 192 k-points, spin-polarised): 4.2 min on 16 vCPUs (AMD EPYC).", "Together these used 2.8 vCPU-hours."]}}